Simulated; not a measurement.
{"formula": "CdGaPS", "space_group": "R3m", "property": "surface energy and band edges", "of": {"face": "(0 1 -1 8)", "terminations": ["S, with Ga at 0.14 Å beneath it as cut", "CdP, with Ga at 0.09 Å beneath it as cut"]}, "method": {"name": "r²SCAN on a slab", "program": "dft"}, "notes": ["The cut breaks 2.2 Cd–P (2.52 Å), 2.2 Cd–S (2.54 Å), 2.2 Ga–P (2.39 Å) and 2.2 Ga–S (2.33 Å) bonds per nm², for the two new faces together.", "The slab's two sides differ, so its energy and stress are their means, and any pair of numbers is in the order of the terminations.", "The slab is bare and stoichiometric. A learned potential (PET-OMat) chose its cut.", "The remaining notes are on the crystal's structure and ground state.", "The gap in r²SCAN is typically 20 to 30% too narrow, by our tests."], "caution": "Some of these results are doubtful; see the notes after them.", "values": {"mean_surface_energy_J_per_m2": null, "ionisation_energy_eV": null, "electron_affinity_eV": null}, "structure": {"cell": {"a": 3.949, "c": 19.997}, "sites": [["Cd", "3a", 0, 0, 0], ["Ga", "3a", 0, 0, 0.4949], ["P", "3a", 0, 0, 0.1261], ["S", "3a", 0, 0, 0.6112]], "relaxed_in": "r²SCAN", "starting_structure": "a calculated one, made by putting other elements into a structure from the Materials Project or the Crystallography Open Database and relaxing it with the learned potential PET-OMat", "slab": {"atoms": 40, "thickness_A": 20.2, "surface_cell": {"a": 3.95, "b": 11.3, "gamma": 90.0}}}, "ground_state": {"method": "r²SCAN", "program": "dft", "energy_above_hull_meV_per_atom": 39, "magnetic_order": "none"}, "notes_on_the_results": {"notes": ["As cut, the slab has an electric field inside, from a polar cut or from charge that passes between its sides, and it wasn't relaxed. Another termination of this face needn't have one. Such a field tilts a slab's levels, and makes its energy depend on its thickness. So its figures are unreliable, and none is given as a value."], "on_the_method": {"known_error": "None applies, since it gives no value."}}, "run_times": {"this_property": ["The learned potential PET-OMat, first guess at the structure, which DFT may not use (4 atoms): 11 s on 4 vCPUs (AMD EPYC).", "The learned potential PET-OMat, screening and relaxations of candidate slabs, 5 runs (at most 128 atoms): from 38 s (1 face) to 2.4 min (12 faces) on 16 vCPUs, summing to 5.5 min.", "r²SCAN relaxation in a fixed cell (28 atoms, 9 k-points, cell with vacuum, 4 steps): 45 s on 4 vCPUs (Intel Xeon 6975P-C).", "r²SCAN relaxation in a fixed cell (40 atoms, 9 k-points, cell with vacuum, 4 steps): 33 s on 16 vCPUs (AMD EPYC).", "r²SCAN single point, 12 runs: from 10 s (28 atoms, 9 k-points, cell with vacuum) to 2.6 min (32 atoms, 98 k-points, cell with vacuum) on 16 vCPUs (AMD EPYC), summing to 12 min.", "r²SCAN single point, 8 runs: from 7 s (4 atoms, 144 k-points) to 2.0 min (4 atoms, 2,450 k-points) on 4 vCPUs, summing to 4.8 min.", "r²SCAN single point with band energies (40 atoms, 9 k-points, bands at 20 k-points, cell with vacuum): 54 s on 16 vCPUs (AMD EPYC).", "r²SCAN single point with band energies (4 atoms, 108 k-points, bands at 1 k-point): 5 s on 4 vCPUs (AMD EPYC).", "HSE06 single point (4 atoms, 108 k-points): 7 s on 16 vCPUs (AMD EPYC).", "HSE06 single point (28 atoms, 4 k-points, cell with vacuum): 4.8 min on 16 vCPUs (AMD EPYC).", "Together these used 6.7 vCPU-hours.", "These runs were for 6 cuts of its faces together."]}}